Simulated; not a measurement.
{"formula": "RbEuPSe4", "space_group": "P2_1/m", "property": "altermagnetism and spin splitting", "method": {"name": "r²SCAN+rVV10", "program": "dft", "known_error": "Its classing of a given order agreed with a second analysis for all 137 antiferromagnets in our tests, so it is as sure as the calculated order and structure."}, "notes": ["These values belong to the calculated collinear order, which may well not be the real one, and another order would have others.", "In the calculated order, spins are opposed in half of the Eu–Eu pairs at 4.53 Å and in half at 5.33 Å. The real crystal's pattern can be another.", "The remaining notes are on the crystal's structure and ground state.", "r²SCAN can make the volume of a compound of divalent Eu 5% too small.", "r²SCAN puts europium's filled 4f states too high, so the real gap may be much wider than r²SCAN's.", "r²SCAN+rVV10 can choose the wrong magnetic order, or give one to a crystal that really has none."], "caution": "The crystal's structure or ground state is in some doubt; see the notes after the results.", "values": {"is_altermagnet": false, "largest_spin_moment_within_a_sphere_μB": 6.84}, "structure": {"cell": {"a": 6.745, "b": 6.962, "c": 9.283, "beta": 108.65}, "sites": [["Rb", "2e", 0.2212, 0.25, 0.4283], ["Eu", "2e", 0.273, 0.25, 0.9544], ["P", "2e", 0.6956, 0.25, 0.8091], ["Se", "2e", 0.8779, 0.25, 0.0544], ["Se", "2e", 0.8957, 0.25, 0.6628], ["Se", "4f", 0.4867, 0.5038, 0.7657]], "relaxed_in": "r²SCAN+rVV10", "starting_structure": "a calculated one, made by putting other elements into a structure from the Materials Project or the Crystallography Open Database and relaxing it with the learned potential PET-OMat"}, "ground_state": {"method": "r²SCAN+rVV10", "program": "dft", "energy_above_hull_meV_per_atom": 4, "magnetic_order": "antiferromagnetic", "kind_of_order_is_decided_in_this_method": false}, "notes_on_the_results": {"notes": ["It isn't an altermagnet, since a translation takes one spin's atoms to the other's, which makes the two spins' bands the same at every k-point. None of the orders that were searched is one.", "The remaining notes are on the crystal's structure and ground state.", "The magnetic order is undecided, since the lowest states are too close to rank with confidence."]}}